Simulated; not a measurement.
{"formula": "Li4Sr3Si2N6", "space_group": "C2/m", "property": "band gap", "method": {"name": "HSE06, without phonons or spin–orbit coupling, but for the values that name the coupling", "program": "dft", "known_error": "In our tests on 150 semiconductors to which it gave 1 to 4 eV, HSE06 missed the measured gap by 0.3 eV on average, and was up to about 1 eV too narrow in ionic ones."}, "notes": ["HSE06's band edges were sought on its k-mesh, at points where the ground state's bands lie at or near their edges, and where its own levels pointed to a narrower gap. So a place that symmetry doesn't fix is usually taken from those bands, and is only rough.", "Coordinates of k are in the reciprocal axes of the conventional cell."], "values": {"band_gap_eV": 3.21, "gap_type": "indirect, but nearly direct", "valence_top_at": "near k = (0.19, 1, −0.29)", "conduction_bottom_at": "zone-boundary point k = (0, 1, 0)", "least_direct_gap_eV": 3.24, "least_direct_gap_at": "zone-boundary point k = (0, 1, 0)", "band_gap_with_spin_orbit_eV": 3.21}, "structure": {"cell": {"a": 6.116, "b": 9.649, "c": 6.193, "beta": 89.73}, "sites": [["Li", "8j", 0.1382, 0.324, 0.1206], ["Sr", "2a", 0, 0, 0], ["Sr", "4h", 0, 0.1919, 0.5], ["Si", "4i", 0.39, 0, 0.3277], ["N", "4i", 0.3185, 0, 0.6212], ["N", "8j", 0.1991, 0.3499, 0.7956]], "relaxed_in": "r²SCAN", "starting_structure": "a calculated one from the Materials Project"}, "ground_state": {"method": "r²SCAN", "program": "dft", "energy_above_hull_meV_per_atom": 0, "band_gap_eV": 2.54, "magnetic_order": "none"}, "notes_on_the_results": {"notes": ["Spin–orbit coupling doesn't change the gap in r²SCAN on this structure, and so is taken not to change HSE06's."]}, "run_times": {"this_property": ["HSE06 single point with band energies (15 atoms, 48 k-points, bands at 4 k-points): 13 s on 16 vCPUs (Intel Xeon 6975P-C).", "r²SCAN+SOC single point with band energies (15 atoms, 48 k-points, with a search for the band edges over many further k-points): 11 s on 16 vCPUs (AMD EPYC).", "Together these used 6.4 vCPU-minutes.", "Of these, the runs added for a study of the band edges with spin–orbit coupling (methods run: r²SCAN+SOC) used 2.9 vCPU-minutes.", "A calculation may also rest on runs that weren't added for it."]}}